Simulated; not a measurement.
{"material": "amorphous SiO₂/largely crystalline HfO₂ with an oxide layer of 75% V and 25% Be", "family": "dipole layers between amorphous silica and largely crystalline hafnia", "design": {"dopant": "Be", "codopant": "V", "share": 75}, "added_cations_1e14_per_cm2": {"Be": 1.81, "V": 5.44}, "method": "Learned potentials made this structure. NEP89 quenched the two films, and PET-MAD relaxed them, and then, with every mass set to 25 u, melted the middle of the stack at 5000 K, held it at 3200 K for 4.5 ps, cooled it to 1400 K in 9 ps and then to 100 K, and relaxed it. r²SCAN at 500 eV (PAW, Γ point, dipole correction) then relaxed it for up to 12 steps, towards 0.12 eV/Å. Atoms tagged 0 stayed where the potentials put them, and those tagged 2 moved as one body. The undoped stacks' and crystalline oxides' values were calculated beforehand in the DFT code, with the same PAW files. A threshold shift is the vacuum step of a blank, which is the same stack with a layer of HfO₂, less this stack's.", "check_against_measurements": "This method missed its check: for six elements, differences between mean shifts were 0.32 V off, where 0.25 was allowed and predicting no change gives 0.44. That supports a large change's direction, and not its size. The other quantities are unchecked. No measured shift was compared for Be. No measured shift was compared for V.", "limits": "There is no silicon channel, gate metal or fixed charge, and the layer was put at the interface by hand. The potentials have no explicit long-range electrostatics. PET-MAD's energies favour large dipoles more than r²SCAN's do, so it probably exaggerates differences between layers. The slab's free faces can set its gap. The melt's height is fixed by an assumed volume for each oxide, which the added thickness mostly repeats.", "note": "This is one small glass. Its step scatters from glass to glass by 0.6 to 1.2 V, depending on the layer, so only the mean of many is a prediction. A state's shares are as the DFT code divides it among the atoms, and another division would give other shares.", "zero_of_the_shifts": "The blank only adds HfO₂ to HfO₂, which should shift nothing, yet its vacuum step lies 0.26 ± 0.05 V from that of the stack with no layer, for an unknown cause. So the zero of these shifts is unsure by about that much, and those from the blank were mostly more negative than the measured ones.", "threshold_shift_of_all_cells_V": {"mean": 0.0, "standard_error": 0.072, "cells": 127, "mean_from_the_stack_with_no_layer": 0.265}, "r2SCAN": {"vacuum_step_hafnia_less_silica_eV": -2.093, "slab_gap_eV": 2.472, "highest_filled_state_shares": {"Si": 0.0, "O": 0.95, "Hf": 0.04, "V": 0.01, "Be": 0.0}, "lowest_empty_state_shares": {"Si": 0.0, "O": 0.25, "Hf": 0.03, "V": 0.72, "Be": 0.0}, "threshold_shift_V": 0.298, "largest_force_left_eV_per_angstrom": 0.097, "dopants": {"Be": {"effective_coordination_number": 3.34, "oxygen_bond_angstrom": 1.607, "share_of_its_oxygens_on_Si": 0.14, "share_of_its_oxygens_on_Hf": 0.71}, "V": {"effective_coordination_number": 3.8, "oxygen_bond_angstrom": 1.718, "share_of_its_oxygens_on_Si": 0.28, "share_of_its_oxygens_on_Hf": 0.68}}, "Si_O_Si_bridges": 43, "oxygens_on_one_Si": 10, "O_O_bonds": 0}, "structure_from_the_learned_potentials": {"cell_angstrom": [10.5, 10.5, 29.0], "elements": "Si O O Si O O Si O O O O O O O O O O O Si Si O Si O O O O Si Si O O Si O O Si Si O Si O Si Si O O O O Si Si O O O O O O O Si Si O O O Si Si Si O O Si O O O Si O O O Si O O O O Hf O O O O Hf O O O O Hf O O O O O O Hf O Hf O O Hf O O O O Hf Hf Hf Hf Hf O Hf Hf Hf Hf O Hf Hf Hf O Hf O O O O Hf O Hf O O O O O O O O O O Hf O O Hf O Hf O O V V O O O O O O O O V O V V V O O O Be O O O Be O O", "tags": "0010011010001101100100001001101110110010011110000110110111001001011101011112112111121122221212222122122211212111212211221112211122121222112221121111111111111111111111111", "positions_angstrom": [[9.808, 4.388, 5.876], [6.827, 3.411, 7.67], [9.082, 7.188, 12.188], [0.954, 9.727, 6.324], [6.502, 7.398, 5.328], [4.973, 6.575, 9.658], [2.987, 4.526, 9.091], [2.878, 5.903, 8.232], [8.595, 7.71, 9.638], [0.759, 0.532, 5.338], [5.803, 4.938, 5.88], [9.678, 7.114, 7.332], [2.739, 1.263, 16.1], [4.928, 9.788, 10.754], [9.866, 4.404, 7.491], [3.284, 8.438, 9.152], [0.982, 1.52, 10.674], [4.779, 7.23, 7.165], [6.358, 0.833, 6.312], [9.876, 1.726, 10.487], [8.28, 4.0, 5.482], [10.03, 7.358, 5.768], [0.396, 3.266, 5.384], [7.738, 0.859, 7.21], [6.106, 3.801, 10.294], [0.888, 8.255, 5.642], [6.811, 3.658, 6.074], [8.997, 6.536, 10.691], [2.339, 9.837, 11.107], [4.859, 0.7, 7.028], [10.423, 4.334, 9.029], [3.655, 7.516, 11.629], [7.179, 0.371, 14.97], [3.263, 0.778, 7.462], [5.761, 3.09, 8.914], [3.243, 4.95, 10.658], [3.914, 7.117, 8.508], [10.159, 9.804, 7.346], [2.205, 2.75, 15.625], [6.037, 6.415, 6.523], [4.265, 3.652, 8.489], [10.197, 4.073, 12.96], [5.731, 1.538, 9.502], [1.503, 3.897, 8.986], [4.304, 6.113, 11.077], [0.844, 1.93, 6.189], [7.196, 6.24, 7.682], [6.655, 10.052, 5.331], [10.175, 5.834, 5.202], [3.708, 1.571, 11.307], [10.197, 5.695, 9.951], [2.39, 1.992, 6.752], [6.159, 1.076, 12.206], [5.17, 0.907, 10.913], [7.415, 8.677, 5.725], [9.202, 1.687, 11.958], [9.615, 3.183, 9.827], [2.989, 0.888, 9.03], [9.21, 0.554, 7.858], [8.287, 7.394, 8.1], [2.431, 0.876, 10.552], [6.299, 2.237, 5.467], [8.869, 8.301, 5.081], [3.576, 8.873, 10.71], [10.222, 1.77, 7.388], [7.706, 5.62, 10.731], [7.44, 3.869, 12.635], [6.689, 4.669, 11.487], [7.6, 8.695, 7.367], [9.196, 0.619, 9.484], [2.43, 9.941, 6.992], [8.239, 7.386, 13.573], [6.439, 2.478, 19.403], [8.756, 8.597, 14.459], [3.024, 8.177, 20.428], [6.286, 9.004, 23.908], [6.167, 4.205, 18.35], [0.947, 5.606, 18.366], [2.788, 9.006, 23.91], [8.89, 2.406, 17.683], [6.427, 7.946, 19.494], [0.789, 1.457, 19.872], [5.864, 8.724, 16.017], [4.533, 6.601, 21.906], [6.763, 4.879, 16.36], [4.534, 5.437, 18.255], [4.531, 2.603, 23.482], [9.784, 6.565, 23.867], [1.035, 9.325, 22.097], [2.784, 3.752, 23.919], [8.036, 5.164, 18.485], [6.282, 1.31, 23.853], [9.822, 10.404, 16.152], [2.785, 10.44, 22.376], [1.027, 1.355, 21.897], [6.287, 10.441, 22.38], [4.53, 1.35, 21.896], [8.28, 7.3, 16.818], [9.786, 10.445, 22.383], [9.786, 9.008, 23.914], [9.814, 5.416, 20.306], [4.536, 9.323, 22.091], [8.035, 1.354, 21.9], [4.536, 7.857, 23.486], [3.881, 9.995, 16.078], [8.171, 1.323, 19.381], [1.032, 2.603, 23.487], [4.674, 4.043, 15.433], [6.279, 3.752, 23.91], [0.831, 6.959, 19.834], [8.045, 6.704, 19.831], [2.694, 4.409, 18.56], [8.037, 7.857, 23.487], [6.178, 5.438, 20.235], [6.283, 5.192, 22.386], [2.783, 5.192, 22.392], [4.608, 6.813, 19.768], [9.595, 2.693, 20.067], [1.035, 7.859, 23.492], [9.783, 1.312, 23.857], [4.13, 0.047, 18.103], [2.736, 0.287, 20.196], [1.018, 0.511, 18.078], [9.785, 5.195, 22.393], [8.038, 6.603, 21.905], [9.889, 4.126, 18.621], [9.755, 0.198, 20.209], [6.31, 0.052, 20.2], [8.035, 4.077, 22.1], [8.039, 9.326, 22.094], [2.8, 5.643, 20.226], [2.785, 6.564, 23.863], [3.884, 8.474, 14.484], [2.781, 1.31, 23.848], [1.034, 4.078, 22.105], [6.288, 6.561, 23.857], [8.023, 9.411, 16.136], [3.943, 8.08, 18.154], [4.53, 4.074, 22.094], [8.033, 2.606, 23.487], [9.782, 3.754, 23.919], [4.624, 1.314, 19.681], [3.672, 2.977, 19.539], [1.031, 6.606, 21.909], [0.925, 0.383, 16.436], [8.275, 5.687, 16.201], [9.578, 7.872, 19.686], [2.675, 4.021, 16.563], [7.662, 10.117, 18.11], [5.871, 2.797, 14.405], [1.166, 3.072, 18.718], [9.585, 4.531, 16.503], [5.12, 3.082, 17.074], [0.622, 2.292, 15.827], [8.978, 3.072, 13.111], [4.813, 6.069, 15.118], [5.295, 7.652, 14.723], [6.044, 1.18, 13.984], [2.879, 9.131, 19.027], [3.13, 3.186, 14.382], [1.376, 8.559, 18.596], [8.796, 2.62, 14.739], [9.479, 2.842, 16.134], [5.407, 5.501, 12.09], [6.583, 7.632, 13.474], [8.386, 6.008, 14.492], [6.736, 9.438, 19.179], [4.608, 0.469, 14.475], [1.918, 9.502, 16.058]]}, "structure_after_r2SCAN": {"cell_angstrom": [10.5, 10.5, 29.0], "elements": "Si O O Si O O Si O O O O O O O O O O O Si Si O Si O O O O Si Si O O Si O O Si Si O Si O Si Si O O O O Si Si O O O O O O O Si Si O O O Si Si Si O O Si O O O Si O O O Si O O O O Hf O O O O Hf O O O O Hf O O O O O O Hf O Hf O O Hf O O O O Hf Hf Hf Hf Hf O Hf Hf Hf Hf O Hf Hf Hf O Hf O O O O Hf O Hf O O O O O O O O O O Hf O O Hf O Hf O O V V O O O O O O O O V O V V V O O O Be O O O Be O O", "tags": "0010011010001101100100001001101110110010011110000110110111001001011101011112112111121122221212222122122211212111212211221112211122121222112221121111111111111111111111111", "positions_angstrom": [[9.808, 4.388, 5.876], [6.827, 3.411, 7.67], [9.366, 7.208, 12.086], [0.954, 9.727, 6.324], [6.502, 7.398, 5.328], [4.984, 6.556, 9.641], [2.997, 4.526, 9.088], [2.878, 5.903, 8.232], [8.653, 7.755, 9.61], [0.759, 0.532, 5.338], [5.803, 4.938, 5.88], [9.678, 7.114, 7.332], [3.04, 1.32, 15.893], [4.983, 9.776, 10.717], [9.866, 4.404, 7.491], [3.291, 8.43, 9.168], [1.031, 1.504, 10.667], [4.779, 7.23, 7.165], [6.358, 0.833, 6.312], [9.928, 1.711, 10.47], [8.28, 4.0, 5.482], [10.03, 7.358, 5.768], [0.396, 3.266, 5.384], [7.738, 0.859, 7.21], [6.198, 3.829, 10.257], [0.888, 8.255, 5.642], [6.811, 3.658, 6.074], [9.101, 6.568, 10.621], [2.404, 9.84, 11.138], [4.859, 0.7, 7.028], [10.456, 4.309, 9.002], [3.721, 7.512, 11.632], [7.465, 0.387, 14.786], [3.263, 0.778, 7.462], [5.771, 3.111, 8.903], [3.263, 4.949, 10.657], [3.914, 7.117, 8.508], [10.159, 9.804, 7.346], [2.504, 2.802, 15.401], [6.037, 6.415, 6.523], [4.265, 3.652, 8.489], [10.405, 4.082, 12.773], [5.746, 1.556, 9.452], [1.531, 3.869, 8.965], [4.34, 6.1, 11.07], [0.844, 1.93, 6.189], [7.196, 6.24, 7.682], [6.655, 10.052, 5.331], [10.175, 5.834, 5.202], [3.78, 1.554, 11.298], [10.251, 5.687, 9.882], [2.39, 1.992, 6.752], [6.324, 1.092, 12.052], [5.228, 0.894, 10.853], [7.415, 8.677, 5.725], [9.273, 1.688, 11.95], [9.658, 3.173, 9.825], [3.024, 0.872, 9.034], [9.21, 0.554, 7.858], [8.287, 7.394, 8.1], [2.485, 0.868, 10.558], [6.299, 2.237, 5.467], [8.869, 8.301, 5.081], [3.624, 8.866, 10.714], [10.222, 1.77, 7.388], [7.744, 5.746, 10.724], [7.61, 3.947, 12.544], [6.77, 4.721, 11.436], [7.6, 8.695, 7.367], [9.221, 0.613, 9.486], [2.43, 9.941, 6.992], [8.517, 7.438, 13.445], [6.777, 2.533, 19.179], [9.066, 8.636, 14.32], [3.314, 8.239, 20.222], [6.617, 9.077, 23.687], [6.48, 4.265, 18.154], [1.296, 5.67, 18.155], [3.119, 9.08, 23.689], [9.248, 2.443, 17.492], [6.755, 8.022, 19.301], [1.122, 1.507, 19.653], [6.184, 8.746, 15.841], [4.864, 6.675, 21.685], [7.066, 4.908, 16.19], [4.858, 5.527, 18.037], [4.862, 2.677, 23.261], [10.115, 6.638, 23.646], [1.366, 9.399, 21.876], [3.116, 3.825, 23.699], [8.373, 5.211, 18.28], [6.613, 1.384, 23.632], [10.124, 10.475, 15.963], [3.116, 10.514, 22.156], [1.358, 1.429, 21.676], [6.618, 10.515, 22.159], [4.862, 1.424, 21.675], [8.577, 7.346, 16.69], [10.117, 10.519, 22.162], [10.117, 9.082, 23.694], [10.155, 5.487, 20.088], [4.867, 9.397, 21.87], [8.366, 1.428, 21.68], [4.867, 7.931, 23.266], [4.164, 10.034, 15.891], [8.506, 1.388, 19.172], [1.363, 2.677, 23.266], [4.962, 4.102, 15.242], [6.61, 3.826, 23.689], [1.18, 7.026, 19.613], [8.384, 6.781, 19.6], [3.042, 4.469, 18.344], [8.368, 7.931, 23.266], [6.504, 5.512, 20.014], [6.614, 5.265, 22.165], [3.114, 5.266, 22.171], [4.937, 6.894, 19.544], [9.933, 2.754, 19.863], [1.366, 7.933, 23.271], [10.114, 1.386, 23.636], [4.446, 0.121, 17.891], [3.062, 0.345, 19.984], [1.354, 0.565, 17.864], [10.116, 5.268, 22.172], [8.369, 6.677, 21.684], [10.243, 4.187, 18.427], [10.09, 0.26, 19.995], [6.626, 0.117, 19.996], [8.366, 4.151, 21.879], [8.37, 9.4, 21.874], [3.132, 5.704, 20.012], [3.116, 6.638, 23.642], [4.171, 8.513, 14.334], [3.112, 1.384, 23.627], [1.365, 4.152, 21.884], [6.619, 6.635, 23.636], [8.341, 9.469, 15.974], [4.27, 8.162, 17.949], [4.861, 4.148, 21.874], [8.364, 2.679, 23.266], [10.113, 3.828, 23.698], [4.962, 1.388, 19.457], [4.046, 3.068, 19.348], [1.362, 6.68, 21.688], [1.231, 0.45, 16.219], [8.58, 5.731, 16.068], [9.922, 7.936, 19.491], [2.981, 4.066, 16.345], [7.976, 10.182, 17.926], [6.157, 2.812, 14.272], [1.521, 3.137, 18.539], [9.918, 4.601, 16.328], [5.392, 3.155, 16.898], [0.922, 2.352, 15.617], [9.148, 3.141, 13.01], [5.125, 6.132, 14.979], [5.595, 7.703, 14.553], [6.316, 1.205, 13.82], [3.191, 9.203, 18.82], [3.423, 3.242, 14.159], [1.702, 8.619, 18.359], [9.02, 2.702, 14.64], [9.797, 2.894, 15.971], [5.458, 5.485, 12.072], [6.874, 7.68, 13.295], [8.646, 6.064, 14.369], [7.049, 9.51, 18.984], [4.882, 0.49, 14.288], [2.217, 9.56, 15.863]]}, "run_times": ["melt and quench of 2 cells with the learned potential PET-MAD, 64 runs (169 atoms): 3,076 to 5,686 s each on 4 vCPUs (AMD EPYC, Intel Xeon).", "r²SCAN relaxation, 127 runs (169 atoms): 107 to 1,197 s each on 16 vCPUs (AMD EPYC, Intel Xeon).", "HSE06 single point, 4 runs (169 atoms): 589 to 665 s each on 16 vCPUs (AMD EPYC)."]}